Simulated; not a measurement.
{"formula": "Tl2TcBr6", "space_group": "Fm-3m", "property": "altermagnetism and spin splitting", "method": {"name": "r²SCAN+rVV10", "program": "dft", "known_error": "Its classing of a given order agreed with a second analysis for all 137 antiferromagnets in our tests, so it is as sure as the calculated order and structure."}, "notes": ["The values leave out spin–orbit coupling.", "The remaining notes are on the crystal's structure and ground state.", "Without a U, the gap in r²SCAN+rVV10 of a compound with moments on an open d shell can be several times too narrow.", "r²SCAN+rVV10 can choose the wrong magnetic order, or give one to a crystal that really has none."], "caution": "The crystal's structure or ground state is in some doubt; see the notes after the results.", "values": {"is_altermagnet": false, "largest_spin_moment_within_a_sphere_μB": 2.16}, "structure": {"cell": {"a": 10.226}, "sites": [["Tl", "8c", 0.25, 0.25, 0.25], ["Tc", "4a", 0, 0, 0], ["Br", "24e", 0.2451, 0, 0]], "relaxed_in": "r²SCAN+rVV10", "starting_structure": "a calculated one, made by putting other elements into a structure from the Materials Project or the Crystallography Open Database and relaxing it with the learned potential PET-OMat"}, "ground_state": {"method": "r²SCAN+rVV10", "program": "dft", "energy_above_hull_meV_per_atom": 0, "magnetic_order": "antiferromagnetic"}, "notes_on_the_results": {"notes": ["In the calculated order, spins are opposed in 2/3 of the Tc–Tc pairs at 7.23 Å and in none at 10.23 Å. The real crystal's pattern can be another.", "It isn't an altermagnet, since a translation takes one spin's atoms to the other's, which makes the two spins' bands the same at every k-point. None of the orders that were searched is one.", "The remaining notes are on the crystal's structure and ground state.", "In its magnetic order, a distortion strains the crystal by up to 0.2%, which is averaged out in the structure that is given."]}}